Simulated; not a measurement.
{"property": "capture of carriers at a defect's level", "host": "4H-SiC", "formula": "SiC", "space_group": "P6_3mc", "defect": "Ga on a site of Si next to an interstitial O", "symbol": "Ga_Si–O_i", "level": "(0/-1)", "lies_on": "the quasi-cubic site of Si", "method": "Every value is calculated by DFT, and not measured, in our plane-wave PAW DFT code. Each is under its method's name: the screened hybrid HSE06; DD-r²SCAN, which is r²SCAN with a share of 1/ε∞ = 0.151 of unscreened exact exchange; the middle-range hybrid HISS; or plain r²SCAN, whose gap is too narrow. The cell has 160 sites, on r²SCAN's lattice, with a shifted 2×2×2 k-mesh and smooth cutoffs centred on 510 eV (HSE06 and HISS) and 540 eV (DD-r²SCAN and r²SCAN). Each charge's start came from a search of many sites, shapes and spins in r²SCAN and HSE06, on an earlier build, or from further HSE06 relaxations that bettered it. HSE06 relaxed those starts. To find two states that a downhill path joins, one charge's structure is then given the other charge and relaxed. Each method relaxed both states at those spins, and followed each along the line through the minima, with closed shells kept unpolarised. Lower electronic states were searched for at both minima's structures, and not at the other points. The points take a looser SCF tolerance than the default, which moved a test's energy by under 0.2 meV. Where the carrier leaves its orbital on the defect, the difference of the two curves is extended as a straight line. Levels have Kumagai and Oba's correction (Phys. Rev. B 89, 195205), and count from that method's own band edges. The ions beyond the cell are added, as a second vibration that a point charge displaces, to the relaxation energies, Huang–Rhys factors, light, barriers and cross-sections. Cross-sections follow Alkauskas, Yan and Van de Walle (Phys. Rev. B 90, 075202), on each method's anharmonic curves. All take HSE06's electron–phonon coupling with the bands within 26 meV of the edge, uncorrected for the cell's charge, and a point charge's Sommerfeld factor at HSE06's harmonic mean mass. That analysis is by our own code. There is no spin–orbit coupling, dispersion term, vibrational entropy or narrowing of the gap by vibrations.", "lab_check": {"result": "This kind missed most of the marks that were set before it was compared with measurements. Only its levels passed. The figures are HSE06's, mostly for Si, Ge and GaN, and no gate oxide or silicon nitride was checked.", "levels": "Passed in HSE06 and DD-r²SCAN, and missed in the other two. 55 of 57 were found, and missed by 0.13 eV on average (10% of the gap), and by up to 0.67. DD-r²SCAN's missed by 0.13, HISS's by 0.18 and r²SCAN's by 0.28. Differences within a host missed by 0.14 eV, which is 90% of their mean size, though those over 0.2 eV had the right sign in 93% of pairs. The only three in oxides (Ga₂O₃ and ZnO) were all about 0.4 eV too shallow (34 to 71% of their depth). HSE06's gaps of GaN and AlN are 8% too narrow, and the other hybrids' 5 to 16% too wide. Oxides' gaps may be further off.", "relaxation_energies": "Missed. 20 were too large by 0.17 eV on average (53% of the measured mean), as an offset and not a factor, and the other hybrids' were larger still. In GaN about 0.07 eV of that comes from how the measured ones are defined. Changes within a host were good to 28%, and those over 0.1 eV had the right sign in 96% of pairs. Ten phonon energies were 37% too low, largely as they leave out the ions beyond the cell.", "light": "Missed. All 16 energies were too low, by 0.45 eV on average (17%; DD-r²SCAN's missed by 12% and HISS's by 11%) and by up to 1.3 in ZnO, though changes over 0.2 eV within a host all had the right sign. Ten widths in GaN were within 11% on average, but their order was unreliable.", "cross_sections": "Missed badly. 30 of 44 got a value. The 16 that release under three times their relaxation energy were off by a median factor of 10, and by up to 10⁵. The other 14 were off by a median factor of about 6,000, and by up to 10¹⁰ or more, nearly all too low, as were all 7 at attractive centres.", "barriers": "Missed. The cross-sections' own had a value for only 11, which missed by 0.02 eV on average, or as much as their size. Of the 16 classical barriers on the curves, 8 were under 0.1 eV, and the rest were 0.12 to 2.3 eV. So a high barrier or a small cross-section here doesn't show that the real capture is slow."}, "known_error": "A random sample, of 69 levels of 25 defects, was repeated in HSE06 in a cell about twice as large, at one k-point. In gaps over 2 eV the levels moved by 0.3% of the gap on average, the relaxation energies by 1.5% of their mean and the barriers by 5% of theirs. In narrower gaps those were 1.3%, 7% and 27%, the last mostly in a few cases. Cross-sections typically moved under twofold, but at worst by over 10⁵ (in Ge). By the later, fuller set of those repeats, about one in nine distances between the minima, and one in seven Huang–Rhys factors, moved by 10% or more. Searching 26 crossings in all coordinates changed their barriers by about 20% of their mean, and lowered 5 by over 0.1 eV. In a small cell, VASP's HSE06 repeated 172 sums of the two relaxation energies to 0.3% of their mean in the wider gaps, and to 0.5% in the narrower. In one more it ended in another electronic state, and was 55% higher. A barrier that rests on an extended curve is rough. Searching 61 defects again, with three times the random moves, found a lower state at 7 of their 183 stable charges (4%).", "definitions": "Q is the mass-weighted distance along the straight line from the higher charge's minimum (x = 0) to the lower's (x = 1). A charge's relaxation energy is its energy at the other's structure above its own minimum. Its phonon energy is from the cell's curvature along Q about that minimum, and its Huang–Rhys factor counts the phonons in its relaxation. A barrier on the curves is the least classical energy at which the two states meet, with the carrier at its band's edge. Tunnelling or a crossing off the line can make a real activation energy far lower, and a repulsive centre's field adds to it. Marcus's is (released − λ)²/4λ, for the mean relaxation energy λ, where the two are within twofold. A capture is inverted if it releases more than the final charge's relaxation energy. Light's energies are vertical ones, between the level and that band's edge. They're given where they lie in the gap and both charges keep the carrier on the defect, and don't show that it glows. A width is at half height, for a Gaussian. It takes one vibration along the line for all those in the cell, and so is narrower than they would give wherever soft and stiff ones both take part. A cross-section is for direct capture by many phonons alone, into one final structure, and is the coefficient over √(3kT/m), with the density-of-states mass. It leaves out capture through excited or hydrogen-like states, other vibrations, Auger capture and light, so a real one can be far larger. The carrier is taken to be in its band, though many oxides trap holes by themselves. A host's atom between the sites, with an empty site beside it, has sometimes just swung aside by about 1 Å, with its bonds whole. A small v is a vacancy.", "notes_with_values_in_HSE06_unless_they_name_another_method": ["Some of these results are doubtful; see the notes after them."], "band_gap_eV": {"HSE06": 3.14, "DD-r²SCAN": 3.5, "HISS": 3.68, "r²SCAN": 2.61}, "level_above_valence_band_eV": {"HSE06": 1.67, "DD-r²SCAN": 1.88, "HISS": 2.04, "r²SCAN": 1.33}, "distance_between_the_minima_u½Å": {"HSE06": 2.67, "DD-r²SCAN": 2.75, "HISS": 2.88, "r²SCAN": 2.64}, "longest_move_of_an_atom_Å": {"HSE06": 0.28, "DD-r²SCAN": 0.29, "HISS": 0.3, "r²SCAN": 0.28}, "part_of_each_relaxation_energy_from_ions_beyond_the_cell_eV": 0.09, "states": [{"charge": 0, "net_spin_μB": 1, "structure_in_HSE06": "One O lies 0.84 Å from a 4-fold site of C, with 1 C at 1.35 Å, 1 Si at 1.64 Å and 1 Ga at 2.01 Å. One Ga lies on a 4-fold site of Si, with 4 C at 1.94 to 2.44 Å and 1 O at 2.01 Å. Those two atoms are 2.01 Å apart. Of the host's other atoms, these have drawn apart: Si–C from 1.90 to 2.63 Å.", "relaxation_energy_eV": {"HSE06": 0.79, "DD-r²SCAN": 0.85, "HISS": 0.96, "r²SCAN": 0.72}, "phonon_energy_meV": {"HSE06": 26, "DD-r²SCAN": 27, "HISS": 28, "r²SCAN": 26}, "Huang_Rhys_factor": {"HSE06": 28.0, "DD-r²SCAN": 29.0, "HISS": 32.0, "r²SCAN": 25.0}}, {"charge": -1, "net_spin_μB": 0, "structure_in_HSE06": "One O lies 0.94 Å from a 4-fold site of C, with 1 C at 1.39 Å, 1 Si at 1.57 Å and 1 Ga at 2.14 Å. One Ga lies on a 4-fold site of Si, with 4 C at 1.96 to 2.01 Å and 1 O at 2.14 Å. Those two atoms are 2.14 Å apart. Of the host's other atoms, these have drawn apart: Si–C from 1.90 to 2.78 Å.", "relaxation_energy_eV": {"HSE06": 1.05, "DD-r²SCAN": 1.09, "HISS": 1.19, "r²SCAN": 1.0}, "phonon_energy_meV": {"HSE06": 47, "DD-r²SCAN": 47, "HISS": 49, "r²SCAN": 46}, "Huang_Rhys_factor": {"HSE06": 21.0, "DD-r²SCAN": 22.0, "HISS": 23.0, "r²SCAN": 20.0}}], "electron_capture": {"reaction": "Ga_Si–O_i(0) + e⁻ → Ga_Si–O_i(-1)", "centre": "neutral", "energy_released_eV": {"HSE06": 1.47, "DD-r²SCAN": 1.63, "HISS": 1.64, "r²SCAN": 1.27}, "barrier_on_the_curves_eV": {"DD-r²SCAN": "not found, as the level stops moving", "HISS": "not found, as the level stops moving", "r²SCAN": 0.04}, "Marcus's_barrier_eV": {"HSE06": 0.08, "DD-r²SCAN": 0.11, "HISS": 0.08, "r²SCAN": 0.05}, "emitted_light_eV": {"HSE06": 0.41, "DD-r²SCAN": 0.53, "HISS": 0.46, "r²SCAN": 0.27}, "its_width_at_0_K_eV": {"DD-r²SCAN": 0.38}, "absorbed_light_that_frees_the_carrier_eV": {"HSE06": 2.26, "DD-r²SCAN": 2.47, "HISS": 2.6, "r²SCAN": 2.0}, "direct_multiphonon_cross_section_at_300_K_cm²": {"HSE06": 7.4e-16, "r²SCAN": 2.4e-15}, "in_HSE06": {"coupling_eV_per_u½Å": 0.023, "coupling_taken_at": "Ga_Si–O_i(-1)", "Sommerfeld_factor_at_300_K": 1.0, "coefficient_at_300_K_cm³_per_s": 1.5e-08, "cross_section_cm²": {"150 K": 6.7e-16, "450 K": 8.6e-16}, "its_activation_energy_near_300_K_eV": 0.01}}, "hole_capture": {"reaction": "Ga_Si–O_i(-1) + h⁺ → Ga_Si–O_i(0)", "centre": "attractive", "energy_released_eV": {"HSE06": 1.67, "DD-r²SCAN": 1.88, "HISS": 2.04, "r²SCAN": 1.33}, "Marcus's_barrier_eV": {"HSE06": 0.15, "DD-r²SCAN": 0.21, "HISS": 0.22, "r²SCAN": 0.06}, "emitted_light_eV": {"HSE06": 0.88, "DD-r²SCAN": 1.03, "HISS": 1.08, "r²SCAN": 0.61}, "its_width_at_0_K_eV": {"HSE06": 0.4, "DD-r²SCAN": 0.41, "HISS": 0.44, "r²SCAN": 0.37}, "absorbed_light_that_frees_the_carrier_eV": {"HSE06": 2.73, "DD-r²SCAN": 2.97, "HISS": 3.23, "r²SCAN": 2.33}, "doubts_on_the_cross_section": "An attractive centre often captures much faster through its hydrogen-like states.", "direct_multiphonon_cross_section_at_300_K_cm²": {"HSE06": 4.8e-18, "DD-r²SCAN": 4.7e-19, "HISS": 5.3e-19, "r²SCAN": 1.2e-16}, "its_range_among_the_hybrids_in_decades": 1.0, "in_HSE06": {"coupling_eV_per_u½Å": 0.0063, "coupling_taken_at": "Ga_Si–O_i(0)", "Sommerfeld_factor_at_300_K": 13.0, "coefficient_at_300_K_cm³_per_s": 4.4e-11, "cross_section_cm²": {"150 K": 5.6e-18, "450 K": 6.4e-18}, "its_activation_energy_near_300_K_eV": 0.01}}, "agreement_between_methods": {"the_level_lies": {"in the gap's upper half": "HSE06, DD-r²SCAN, HISS and r²SCAN"}, "the_lower_barrier_on_the_curves_is": {"the electron's": "HSE06 and r²SCAN"}, "the_electron's_capture_is": {"inverted": "HSE06, DD-r²SCAN, HISS and r²SCAN"}, "the_hole's_capture_is": {"inverted": "HSE06, DD-r²SCAN, HISS and r²SCAN"}, "range_of_λ_among_the_hybrids_as_percent_of_its_mean": 15}, "atoms_in_HSE06": {"orbital_that_takes_the_carrier": "By Löwdin's projections at x = 0.5 and one k-point, which can make like atoms differ, it has 50% on C1 (mostly p), 11% on O1 (mostly p), 10% on C4 (mostly p) and 5% on Ga1 (mostly p), and 3% on the half of the atoms that is furthest from the defect.", "bonds_and_near_distances_that_change_most_Å_from_0_to_-1": ["C1–Ga1 2.437 → 2.012", "O1–Ga1 2.015 → 2.144", "Si1–O1 1.643 → 1.569", "Si2–C4 1.879 → 1.816", "C3–Ga1 1.943 → 2.003", "C2–Ga1 1.942 → 2.002"], "columns": "atom | place at x = 0, in Å from the defect's middle | move to x = 1, in Å | moments at x = 0 and 1, in μB | Bader charges likewise", "nearest_atoms": ["O1 | 0.00 -0.76 -0.67 | 0.01 -0.07 -0.17 | 0.12 0.00 | -1.48 -1.50", "Ga1 | 0.00 0.76 0.67 | -0.01 -0.18 0.12 | 0.03 0.00 | 1.43 1.42", "C1 | -0.01 -1.66 0.34 | 0.00 0.26 0.09 | 0.50 0.00 | -0.94 -1.37", "Si1 | -0.01 -1.19 -2.25 | 0.00 -0.05 -0.09 | 0.02 0.00 | 2.97 2.98", "C2 | -1.65 1.46 -0.08 | 0.04 -0.03 0.02 | 0.00 0.00 | -2.62 -2.64", "C3 | 1.65 1.46 -0.08 | -0.05 -0.04 0.02 | 0.00 0.00 | -2.62 -2.64", "C4 | 0.00 0.46 2.61 | 0.00 0.07 0.14 | 0.04 0.00 | -2.59 -2.68", "C5 | 0.00 0.59 -2.69 | 0.00 -0.02 -0.05 | 0.00 0.00 | -2.86 -2.85", "Si2 | 0.00 2.26 3.15 | 0.00 0.03 0.04 | 0.01 0.00 | 2.85 2.88"]}, "curves_in_HSE06": {"columns": "x | Q in u½Å | the cell's energy in eV above its own minimum, of Ga_Si–O_i(0) | of Ga_Si–O_i(-1). Brackets mark a point that the curve leaves out, as one charge's electrons are changing their state there or before it, and a dash one that wasn't obtained.", "points": ["-1.69 | -4.52 | 2.600 | –", "-1.30 | -3.48 | 1.424 | (2.672)", "-0.94 | -2.50 | 0.660 | 2.007", "-0.49 | -1.32 | 0.158 | 1.489", "0.00 | 0.00 | 0.000 | 0.964", "0.25 | 0.67 | 0.035 | 0.652", "0.50 | 1.34 | 0.147 | 0.344", "0.75 | 2.00 | 0.359 | 0.100", "1.00 | 2.67 | 0.706 | 0.000", "1.31 | 3.49 | 1.380 | 0.207", "1.51 | 4.03 | 2.029 | 0.634", "1.73 | 4.61 | (2.901) | 1.438", "1.93 | 5.16 | – | 2.645"]}, "host_crystal": {"primitive_cell_Å": ["3.0779 0.0000 0.0000", "-1.5390 2.6655 0.0000", "0.0000 0.0000 10.0772"], "supercell_matrix": [[0, 4, 0], [2, -1, -1], [-5, -2, 0]], "nearest_image_Å": 12.3, "means_over_directions_in_r²SCAN": {"optical_permittivity": 6.64, "static_permittivity": 10.0, "mean_longitudinal_optical_phonon_meV": 121}, "masses_of_one_band_and_valley_in_HSE06": {"electron": {"density_of_states": 0.35, "harmonic_mean": 0.34}, "hole": {"density_of_states": 1.6, "harmonic_mean": 0.68}}}, "notes_on_the_results": {"notes_with_values_in_HSE06_unless_they_name_another_method": ["This Ga_Si–O_i(-1) lies 0.44 eV above the lowest that was found at that charge, and so is metastable. The level between the two charges' lowest states is at 1.23 eV from the valence band's edge.", "In DD-r²SCAN and HISS the level stops moving along the line before it reaches the conduction band. An excited state, which an extended curve may follow, or other motions could still take it there, so this doesn't show that electrons are captured slowly."]}, "run_times": ["HSE06 relaxation and search for lower electronic states in our DFT code, 4 runs (161 atoms): 24 to 46 s each on one H100.", "HSE06 in our DFT code: both charges' relaxations, the points of both curves, and the searches for lower electronic states (161 atoms): 202 s on one H100.", "HSE06 relaxation of the perfect supercell, and band edges in the primitive cell, in our DFT code (160 atoms): 17 s on one H200.", "HSE06 electron–phonon couplings with the band edges in our DFT code (161 atoms): 143 s on one H100.", "DD-r²SCAN in our DFT code: both charges' relaxations, the points of both curves, and the searches for lower electronic states (161 atoms): 285 s on one H100.", "DD-r²SCAN relaxation of the perfect supercell, and band edges in the primitive cell, in our DFT code (160 atoms): 22 s on one H200.", "HISS in our DFT code: both charges' relaxations, the points of both curves, and the searches for lower electronic states (161 atoms): 254 s on one H100.", "HISS relaxation of the perfect supercell, and band edges in the primitive cell, in our DFT code (160 atoms): 24 s on one H200.", "r²SCAN in our DFT code: both charges' relaxations, the points of both curves, and the searches for lower electronic states (161 atoms): 1,372 s on 32 vCPUs (AMD EPYC 9755).", "r²SCAN relaxation of the perfect supercell, and band edges in the primitive cell, in our DFT code (160 atoms): 27 s on 32 vCPUs (AMD EPYC)."]}